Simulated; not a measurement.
{"material": "amorphous SiO₂/largely crystalline HfO₂ with an oxide layer of 50% Ca and 50% Ce, at 10.9×10¹⁴ cations/cm²", "family": "thinner and thicker dipole layers between amorphous silica and largely crystalline hafnia", "design": {"dopant": "Ca", "codopant": "Ce", "share": 50, "cations": 12}, "added_cations_1e14_per_cm2": {"Ca": 5.44, "Ce": 5.44}, "method": "Learned potentials made this structure. NEP89 quenched the two films, and PET-MAD relaxed them, and then, with every mass set to 25 u, melted the middle of the stack at 5000 K, held it at 3200 K for 4.5 ps, cooled it to 1400 K in 9 ps and then to 100 K, and relaxed it. r²SCAN at 500 eV (PAW, Γ point, dipole correction) then relaxed it for up to 12 steps, towards 0.12 eV/Å. Atoms tagged 0 stayed where the potentials put them, and those tagged 2 moved as one body. The undoped stacks' and crystalline oxides' values were calculated beforehand in the DFT code, with the same PAW files. A threshold shift is the vacuum step of a blank, which is the same stack with a layer of HfO₂, less this stack's. The blank's layer has as many cations as this one. What HSE06 adds to the blank is taken from a blank with eight. No cell was tested for whether bonds still join the silica to the hafnia.", "check_against_measurements": "At this dose the method failed its check. With La, Al and Y, mean shifts from the blank were 0.37 V off, where predicting no shift gives 0.29, though the three came out in the measured order. From the stack with no layer, which wasn't the check's zero, they were 0.20 V off. The measured values were interpolated or scaled from other doses, and the other elements and quantities are unchecked at this one. No measured shift was compared for Ca. No measured shift was compared for Ce.", "limits": "There is no silicon channel, gate metal or fixed charge, and the layer was put at the interface by hand. The potentials have no explicit long-range electrostatics. PET-MAD's energies favour large dipoles more than r²SCAN's do, so it probably exaggerates differences between layers. The slab's free faces can set its gap. The melt's height is fixed by an assumed volume for each oxide, which the added thickness mostly repeats.", "note": "This is one small glass. Its step scatters from glass to glass by 0.6 to 1.2 V, depending on the layer, so only the mean of many is a prediction. A state's shares are as the DFT code divides it among the atoms, and another division would give other shares.", "zero_of_the_shifts": "The blank only adds HfO₂ to HfO₂, which should shift nothing, yet its vacuum step lies 0.41 ± 0.05 V from that of the stack with no layer, for an unknown cause. So the zero of these shifts is unsure by about that much, and those from the blank were mostly more negative than the measured ones.", "threshold_shift_of_all_cells_V": {"mean": -0.842, "standard_error": 0.06, "cells": 122, "mean_from_the_stack_with_no_layer": -0.416}, "r2SCAN": {"vacuum_step_hafnia_less_silica_eV": -1.25, "slab_gap_eV": 0.913, "highest_filled_state_shares": {"O": 0.94, "Si": 0.01, "Hf": 0.03, "Ca": 0.02, "Ce": 0.0}, "lowest_empty_state_shares": {"O": 0.04, "Si": 0.0, "Hf": 0.0, "Ca": 0.0, "Ce": 0.96}, "threshold_shift_V": 0.104, "largest_force_left_eV_per_angstrom": 0.113, "dopants": {"Ca": {"effective_coordination_number": 5.46, "oxygen_bond_angstrom": 2.393, "share_of_its_oxygens_on_Si": 0.39, "share_of_its_oxygens_on_Hf": 0.55}, "Ce": {"effective_coordination_number": 4.55, "oxygen_bond_angstrom": 2.192, "share_of_its_oxygens_on_Si": 0.62, "share_of_its_oxygens_on_Hf": 0.34}}, "Si_O_Si_bridges": 38, "oxygens_on_one_Si": 21, "O_O_bonds": 0}, "structure_from_the_learned_potentials": {"cell_angstrom": [10.5, 10.5, 30.0], "elements": "O Si Si O O Si Si O O Si O O Si O O O O O Si O O O O O O O O O Si O O Si O O O Si Si O O O Si O O O Si O O Si O O Si Si Si O Si O O O O Si O O Si Si Si O Si Si O O O O O O Hf O Hf Hf O O O O Hf Hf O Hf O O O O O O Hf Hf O O Hf Hf O O Hf O O Hf Hf O O O O Hf Hf O O Hf O O Hf O O O O O Hf O O Hf O Hf O Hf O O O O Hf O O O Hf O O O O Hf Ca O O Ce O Ca Ce O O Ce O O O Ca Ce O O O Ce O Ca O O O Ca O O O Ca Ce", "tags": "011101000001011010001111010101010000000011110111101000111001010111011001112211222121221112221211221122122221111211211122121212111222221211221121111111111111111111111111111111", "positions_angstrom": [[0.079, 10.281, 7.63], [3.871, 4.155, 17.671], [6.302, 6.232, 10.493], [0.992, 3.76, 9.86], [1.404, 2.57, 7.426], [6.937, 3.417, 9.043], [5.028, 10.358, 6.994], [2.867, 2.865, 5.316], [10.083, 4.404, 7.649], [9.795, 4.608, 6.038], [2.537, 8.238, 8.398], [6.098, 2.349, 9.938], [1.362, 2.436, 5.804], [8.612, 8.538, 11.527], [6.879, 10.297, 10.7], [9.0, 10.304, 5.47], [6.704, 7.722, 9.908], [5.268, 10.115, 8.573], [1.043, 3.939, 8.226], [8.203, 4.44, 5.687], [8.574, 9.151, 8.95], [6.536, 5.001, 9.427], [7.843, 1.855, 14.941], [2.598, 9.869, 10.756], [4.459, 1.349, 6.69], [7.242, 1.866, 12.284], [0.972, 0.906, 5.414], [1.927, 6.626, 10.226], [0.024, 10.211, 5.992], [2.915, 4.516, 11.762], [4.045, 9.175, 6.461], [4.41, 7.507, 13.423], [6.815, 3.069, 7.47], [0.403, 8.743, 5.471], [2.076, 5.134, 7.831], [9.358, 0.05, 8.682], [3.682, 5.298, 8.053], [0.218, 3.483, 5.277], [10.279, 6.094, 5.588], [7.656, 1.917, 5.351], [3.266, 5.955, 10.973], [0.244, 7.79, 12.7], [4.787, 6.693, 10.886], [1.905, 2.056, 11.715], [0.621, 7.326, 6.211], [3.803, 5.087, 9.61], [3.131, 6.85, 12.556], [6.254, 1.283, 11.155], [6.752, 5.761, 16.366], [2.228, 7.192, 6.0], [10.029, 7.693, 11.292], [4.264, 2.882, 6.162], [7.805, 0.562, 6.216], [8.265, 0.832, 7.761], [8.417, 1.927, 13.408], [4.805, 0.872, 11.686], [8.45, 3.289, 9.6], [6.435, 10.212, 6.211], [4.238, 3.925, 7.419], [8.635, 2.144, 16.41], [4.31, 6.599, 7.299], [0.361, 8.556, 10.154], [3.308, 7.849, 7.009], [1.622, 3.591, 11.394], [1.214, 7.617, 9.109], [9.865, 0.716, 10.039], [7.058, 3.302, 5.899], [7.683, 8.962, 10.24], [7.848, 3.415, 17.04], [5.545, 3.432, 5.282], [0.199, 7.421, 7.795], [0.463, 4.244, 12.361], [9.515, 7.373, 20.982], [8.79, 8.572, 14.839], [4.053, 3.813, 23.197], [0.172, 3.816, 24.671], [5.003, 8.926, 20.41], [2.505, 9.346, 17.771], [5.469, 5.568, 22.714], [2.939, 5.563, 22.909], [2.613, 0.312, 24.72], [9.348, 9.214, 19.051], [6.717, 2.062, 24.297], [10.174, 5.397, 20.206], [8.19, 5.564, 22.909], [6.718, 9.062, 24.298], [3.619, 8.165, 14.69], [9.185, 5.07, 15.416], [7.515, 7.742, 17.65], [7.862, 7.312, 24.721], [5.422, 3.816, 24.669], [5.466, 2.066, 22.712], [8.553, 5.52, 17.258], [1.468, 9.061, 24.299], [9.65, 0.986, 13.078], [2.405, 0.715, 17.086], [1.468, 5.562, 24.3], [4.055, 7.314, 23.198], [1.372, 6.456, 19.495], [9.403, 3.701, 21.057], [1.468, 2.062, 24.297], [0.172, 0.316, 24.671], [1.936, 3.101, 14.468], [9.305, 3.813, 23.197], [9.304, 7.315, 23.198], [0.171, 7.318, 24.673], [0.217, 2.067, 22.714], [0.873, 9.228, 16.296], [9.85, 0.432, 21.086], [7.808, 7.833, 19.594], [1.226, 5.988, 17.319], [2.94, 9.062, 22.909], [10.308, 4.71, 18.278], [0.185, 4.016, 14.515], [7.863, 0.312, 24.72], [5.027, 3.215, 14.08], [4.522, 2.146, 20.163], [4.138, 3.931, 21.067], [2.613, 7.31, 24.722], [2.939, 2.065, 22.908], [6.056, 7.119, 20.16], [8.19, 9.064, 22.909], [1.331, 2.201, 17.693], [2.614, 3.812, 24.723], [1.384, 4.235, 20.739], [9.304, 0.314, 23.196], [4.256, 0.288, 20.997], [2.938, 5.593, 20.496], [6.406, 2.506, 20.048], [4.053, 0.314, 23.196], [5.421, 0.318, 24.67], [0.219, 5.568, 22.715], [8.19, 2.064, 22.907], [5.421, 7.316, 24.673], [0.111, 9.159, 20.558], [0.218, 9.066, 22.713], [2.23, 2.004, 19.605], [10.258, 1.938, 18.891], [6.718, 5.562, 24.299], [5.468, 9.066, 22.714], [3.689, 7.346, 21.117], [7.211, 5.861, 11.785], [7.864, 3.812, 24.722], [0.562, 2.342, 20.666], [6.542, 4.768, 20.677], [2.22, 4.05, 17.468], [1.285, 5.69, 15.217], [4.459, 9.386, 10.516], [4.036, 5.371, 18.79], [7.344, 7.616, 13.443], [8.967, 4.436, 11.24], [10.026, 6.995, 17.186], [1.704, 9.443, 19.53], [6.424, 4.224, 15.039], [4.412, 2.764, 18.21], [10.232, 2.513, 16.084], [2.624, 7.398, 17.12], [3.353, 1.558, 13.516], [1.45, 8.226, 14.501], [5.368, 6.31, 13.989], [8.809, 3.522, 13.356], [9.702, 6.301, 10.588], [9.128, 9.102, 16.702], [8.438, 0.759, 17.2], [8.065, 1.038, 19.498], [8.241, 5.724, 19.4], [1.794, 10.154, 13.474], [4.37, 9.013, 18.489], [5.048, 7.021, 17.297], [6.847, 9.597, 20.052], [5.332, 8.6, 12.659], [4.419, 4.757, 16.297], [3.297, 4.855, 14.249], [0.7, 0.153, 11.725]]}, "structure_after_r2SCAN": {"cell_angstrom": [10.5, 10.5, 30.0], "elements": "O Si Si O O Si Si O O Si O O Si O O O O O Si O O O O O O O O O Si O O Si O O O Si Si O O O Si O O O Si O O Si O O Si Si Si O Si O O O O Si O O Si Si Si O Si Si O O O O O O Hf O Hf Hf O O O O Hf Hf O Hf O O O O O O Hf Hf O O Hf Hf O O Hf O O Hf Hf O O O O Hf Hf O O Hf O O Hf O O O O O Hf O O Hf O Hf O Hf O O O O Hf O O O Hf O O O O Hf Ca O O Ce O Ca Ce O O Ce O O O Ca Ce O O O Ce O Ca O O O Ca O O O Ca Ce", "tags": "011101000001011010001111010101010000000011110111101000111001010111011001112211222121221112221211221122122221111211211122121212111222221211221121111111111111111111111111111111", "positions_angstrom": [[0.079, 10.281, 7.63], [3.541, 4.442, 17.503], [6.266, 6.233, 10.429], [0.944, 3.778, 9.857], [1.404, 2.57, 7.426], [6.877, 3.412, 9.029], [5.028, 10.358, 6.994], [2.867, 2.865, 5.316], [10.083, 4.404, 7.649], [9.795, 4.608, 6.038], [2.537, 8.238, 8.398], [5.998, 2.367, 9.901], [1.362, 2.436, 5.804], [8.517, 8.545, 11.469], [6.804, 10.31, 10.66], [9.0, 10.304, 5.47], [6.648, 7.721, 9.832], [5.268, 10.115, 8.573], [1.043, 3.939, 8.226], [8.203, 4.44, 5.687], [8.542, 9.162, 8.925], [6.509, 5.007, 9.361], [7.642, 2.062, 14.813], [2.494, 9.925, 10.718], [4.459, 1.349, 6.69], [7.1, 1.889, 12.241], [0.972, 0.906, 5.414], [1.898, 6.64, 10.197], [0.024, 10.211, 5.992], [2.887, 4.53, 11.732], [4.045, 9.175, 6.461], [4.361, 7.485, 13.324], [6.815, 3.069, 7.47], [0.403, 8.743, 5.471], [2.076, 5.134, 7.831], [9.358, 0.05, 8.682], [3.682, 5.298, 8.053], [0.218, 3.483, 5.277], [10.279, 6.094, 5.588], [7.656, 1.917, 5.351], [3.236, 5.974, 10.941], [0.178, 8.05, 12.672], [4.766, 6.686, 10.872], [1.734, 2.125, 11.788], [0.621, 7.326, 6.211], [3.79, 5.082, 9.607], [3.042, 6.913, 12.471], [6.144, 1.279, 11.103], [6.433, 6.001, 16.167], [2.228, 7.192, 6.0], [9.977, 7.787, 11.271], [4.264, 2.882, 6.162], [7.805, 0.562, 6.216], [8.265, 0.832, 7.761], [8.307, 1.915, 13.322], [4.69, 0.858, 11.615], [8.386, 3.239, 9.592], [6.435, 10.212, 6.211], [4.238, 3.925, 7.419], [8.363, 2.399, 16.301], [4.31, 6.599, 7.299], [0.326, 8.601, 10.114], [3.308, 7.849, 7.009], [1.552, 3.66, 11.4], [1.195, 7.641, 9.1], [9.839, 0.72, 10.048], [7.058, 3.302, 5.899], [7.598, 8.98, 10.181], [7.571, 3.688, 16.874], [5.545, 3.432, 5.282], [0.199, 7.421, 7.795], [0.435, 4.454, 12.307], [9.118, 7.632, 20.775], [8.313, 8.916, 14.69], [3.649, 4.082, 22.973], [-0.233, 4.085, 24.447], [4.672, 9.188, 20.2], [2.166, 9.639, 17.647], [5.064, 5.837, 22.49], [2.535, 5.832, 22.685], [2.209, 0.581, 24.496], [9.049, 9.42, 18.81], [6.312, 2.331, 24.073], [9.776, 5.667, 20.011], [7.786, 5.832, 22.685], [6.313, 9.33, 24.073], [3.67, 8.013, 14.705], [8.796, 5.264, 15.078], [7.252, 7.989, 17.401], [7.458, 7.58, 24.497], [5.018, 4.085, 24.445], [5.062, 2.335, 22.488], [8.25, 5.84, 16.985], [1.064, 9.33, 24.075], [9.459, 0.849, 13.087], [2.167, 0.975, 16.914], [1.063, 5.831, 24.076], [3.65, 7.582, 22.974], [0.984, 6.78, 19.312], [9.021, 3.963, 20.829], [1.063, 2.331, 24.073], [-0.232, 0.585, 24.446], [1.684, 3.221, 14.489], [8.9, 4.082, 22.973], [8.9, 7.584, 22.973], [-0.233, 7.586, 24.449], [-0.187, 2.336, 22.49], [0.614, 9.518, 16.1], [9.467, 0.695, 20.854], [7.457, 8.101, 19.352], [0.915, 6.235, 17.219], [2.536, 9.331, 22.685], [9.961, 5.015, 18.064], [-0.024, 4.197, 14.42], [7.459, 0.581, 24.496], [4.727, 3.267, 14.066], [4.165, 2.415, 19.994], [3.751, 4.216, 20.844], [2.208, 7.579, 24.498], [2.535, 2.334, 22.684], [5.727, 7.392, 19.995], [7.785, 9.332, 22.685], [1.074, 2.454, 17.51], [2.209, 4.081, 24.499], [1.002, 4.518, 20.496], [8.899, 0.583, 22.972], [3.895, 0.543, 20.777], [2.561, 5.877, 20.308], [6.04, 2.801, 19.859], [3.648, 0.583, 22.972], [5.017, 0.586, 24.446], [-0.186, 5.836, 22.491], [7.785, 2.333, 22.683], [5.017, 7.585, 24.449], [-0.259, 9.421, 20.357], [-0.186, 9.335, 22.489], [1.908, 2.279, 19.434], [9.958, 2.226, 18.673], [6.314, 5.831, 24.075], [5.064, 9.335, 22.49], [3.321, 7.626, 20.896], [7.208, 5.84, 11.689], [7.459, 4.081, 24.498], [0.207, 2.613, 20.456], [6.159, 5.078, 20.436], [1.894, 4.316, 17.292], [1.047, 5.884, 15.075], [4.346, 9.408, 10.495], [3.632, 5.693, 18.578], [7.278, 7.542, 13.385], [8.954, 4.472, 11.13], [9.769, 7.231, 16.777], [1.36, 9.766, 19.395], [6.148, 4.344, 14.934], [4.077, 3.048, 18.03], [9.955, 2.755, 15.976], [2.234, 7.719, 16.873], [3.166, 1.642, 13.608], [1.418, 8.296, 14.544], [5.285, 6.206, 13.718], [8.876, 3.439, 13.134], [9.72, 6.359, 10.619], [8.839, 9.405, 16.492], [8.11, 1.034, 17.093], [7.699, 1.358, 19.338], [7.89, 6.006, 19.132], [1.832, 10.177, 13.493], [4.024, 9.239, 18.28], [4.674, 7.317, 16.901], [6.503, 9.875, 19.796], [5.266, 8.608, 12.601], [4.112, 5.018, 16.131], [3.058, 4.959, 14.128], [0.628, 0.143, 11.764]]}, "run_times": ["melt and quench of 2 cells with the learned potential PET-MAD, 64 runs (174 atoms): 2,897 to 6,172 s each on 4 vCPUs (AMD EPYC, Intel Xeon).", "r²SCAN relaxation, 128 runs (174 atoms): 492 to 6,508 s each on 16 vCPUs (AMD EPYC, Intel Xeon).", "HSE06 single point, 3 runs (174 atoms): 1,021 to 1,399 s each on 16 vCPUs (Intel Xeon)."]}